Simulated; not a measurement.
{"film": "Mo", "face": "Mo(110)", "precursor": "MoO2F2", "co_reactants": ["(CH3)2NNH2"], "about": "A calculated cycle of thermal atomic layer deposition (ALD), in growth on one face of the film itself, so it says nothing of nucleation on another material. Its values are calculated, and use a measurement only where they say so. The precursor and the process may never have been tried, and volatility wasn't calculated. * marks an adsorbed species, (g) a gas and (s) a solid. Formulas show which atoms are joined, and no multiple bonds.", "caveat": "In rev-vdW-DF2's tests of this slab with Cl, CO and an adatom, a finer k-mesh than the energies' moved an energy of adsorption by up to 0.03 eV (1.5%), a wider cell (where the site was the same) by 0.02 eV (0.8%), and more held layers by 0.02 eV (0.9%), where the percentages are of those energies' mean size.", "series": ["Thermal ALD on Mo(110) with (CH3)2NNH2, in which the metal's precursor changes", "Thermal ALD on Mo(110) from MoO2F2, in which the co-reactant changes", "Thermal ALD from MoO2F2 and (CH3)2NNH2, in which the film or its face changes"], "conditions": "MoO2F2 at 10 Pa for 2 s, then (CH3)2NNH2 at 100 Pa for 10 s, each followed by 5 s in vacuum.", "method": {"slab": "The slab was cut from the crystal at rev-vdW-DF2's lattice (a = 3.149 Å), and is 6.7 Å thick, with its lowest 50% of atoms held.", "dft": "Plane-wave PAW DFT in our DFT code. Each adsorbed fragment and each step was calculated alone on a slab about 11 to 14 Å wide. Learned potentials proposed poses and paths, and rev-vdW-DF2 gave the structures and the adsorbates' harmonic vibrations. r²SCAN+rVV10, optB88-vdW and RPBE are single points on those. optB88-vdW is close kin to rev-vdW-DF2, so their agreement shows little. RPBE has no dispersion, and can leave a molecule unbound on those structures, which acts as a false barrier to its landing, so its kinetics means little for bulky precursors.", "network": "The steps were listed by rule: the loss of each ligand, the scissions of small fragments, chosen transfers of H and of ligands, and the ways to volatile products. A step outside that list may be faster. A metal complex or silane that any of our cycles doses is taken only in the pose in which it lands, even where a step makes it on the face. Some have a form that is lower by 0.2 to about 2 eV, so such a step can be far too slow. A larger ligand breaks down only by the one or two routes that a rough search with the learned potential PET-MAD found easiest, and takes H in one order. That choice matters: for one Ru precursor, adding other cycles' carbon fragments cut the growth 7 to 600 times, and the precursor's own deposition thousands of times.", "rates": "Harmonic transition-state theory, on the adsorbates' own modes less a saddle's lowest, with those under 50 cm⁻¹ raised to that, and ideal gases with their full entropy. There's no tunnelling, and equivalent paths count once. Diffusion and a molecule's landing in its adsorbed state are assumed to have no barrier. An atom joins or leaves a solid, with no barrier, as a bare adatom. On a flat face a lone one usually lies well above the solid, so the last ligand may leave more easily at a real step or island. A metal atom can also do so with one of the face's O, as at a kink, and in a further run with one halogen. Either can give etching, which may or may not be real. Where DFT's layers of a compound film's own elements, or of Al or Zn, gather into islands, atoms also pass straight between those and the solids, which can speed etching as well as growth, though a step's values are a lone adatom's. Other atoms first have to leave theirs.", "simulation": "Our own mean-field rate equations, with 15 sites a nm² and nothing fitted to measurements, ran from the clean face for up to 100 cycles. Residues can go on building up for thousands, so even a growth that isn't marked as still changing may later fall, or stop. By-products never return, one with a metal, Si or B but no C or H leaves no faster than its vapour pressure in that functional allows (where it isn't also a reactant, and the calculated solids and 100 Pa of O2 can make it up; RPBE's is often many powers of ten above the others', and can give false etching), and the face keeps its structure. In a cycle, residues stay on top and block the face, and a solid that their chemical potentials favour is only noted. The precursor was also run by itself, on the steps that all its cycles on this face share, and once more with its metal's carbides, nitrides, oxides and phosphides free to grow and one atomic layer of the film within reach. Any carbon of its own can also become graphite, with no barrier, in a third such run, and in no other. In those three its own O, and its N except on a nitride, are crowded as its other fragments are. No other solid has a surface of its own, so the model can miss the growth of an oxide that ends a real window. The cycles ended sooner only where they repeated exactly, or were very slow to integrate. Any others are marked as still changing if their deposit varied by over 5% plus 0.005 atoms a nm² in the last 30, unless they swing. A swing's mean can depend on the time steps. Bare foreign adatoms that are under 1e-20 a site name no solid, unless the face also holds islands of them, or bare carbon chains.", "crowding": "A fragment's binding weakens as in DFT's layers of it, or of one with the same two or more atoms other than H, and steeply beyond the densest, which a small cell can make too sharp for a large ligand. Any other, and NH3, is raised by the layer's spreading pressure times its van der Waals footprint, and if it's volatile by at most its binding. Any attraction in DFT's layers is left out, unless single atoms gather into islands. A gas with a calculated vapour pressure counts as volatile above 1e-4 Pa, a sharp switch that can itself start or stop the growth. Only this cycle's own layers lend their curves, so another cycle on this face may crowd the same fragment differently. A molecule that may lie on top of the layer takes almost no room, so one that evaporates slowly can pile up past a layer. A metal complex's saddle is raised as its reactants are, and any other by the mean of its two sides. There are no hydrogen bonds between unlike species, so NH3 and H2O are hindered too much. In 5678 of our rev-vdW-DF2 calculations of a fragment or a saddle in a layer of another, made after this rule was chosen, the mean rise was 0.52 eV, and 0.80 eV by this rule, whose mean error was 0.50 eV (77% of the rises' mean size). 40% of those layers were of O, CO, Cl or F, and 75% on pure metals. A full layer can jam, since a step's products need their whole size in it, which can give a false lack of growth. Growth can be very sensitive to those sizes: making one residue 7% smaller cut one cycle's a hundredfold, and giving fragments that differ only in H their own sizes, in place of one, moved some onsets by over 200 K, in several functionals alike. The model also assumes that H crowds only H, that bare metal atoms crowd only each other, that a co-reactant's own O, N, halogen, Si, B, Al or Zn species crowd only each other (but for O beside a halide or oxide precursor), and that all the rest crowd each other. In DFT's layers those groups do crowd each other. The assumption stands in for a real layer's defects and for reactions on top of it, so the groups' amounts can add up to more than a real face holds. One further run has a single group. Where a layer was calculated in two cells, and its lone fragment binds more strongly in the wider one than in the narrower, that gain is left out, as is any smaller repulsion."}, "checks_against_measurements": ["This model missed our pass mark against published processes (70% of each outcome right, and temperatures within 50 K, better than guessing their median and 75% in order). So did an earlier version, whose cases guided its changes. It ran at its own doses, on flat faces, and is fitted to no case, but wasn't built blind to any. Growth counted, self-limited or not, at any temperature that the paper tried, unless one foreign solid stayed favoured. The figures are rev-vdW-DF2's. Its new cases are too few for a pass. Of 6 processes that grew the metal, it grew it in 3, but all of those are just old cases with one more dose. In 6 that grew an oxide or a nitride, it grew no metal, but nothing else either. For 7 precursors, its temperatures of decomposition were a mean 219 K from the published ones (42% of the absolute temperature; +162 K with its sign), or 120 K (23%; +40 K) if their carbon can become graphite, against 85 K for guessing their median. Many of the published ones are only upper bounds, and one is disputed. On the old cases, which are no test of the changes, it grew the metal in 19 of the 24 that did (RPBE in 4, and rev-vdW-DF2 in 2 if every adsorbate crowds every other), and wrongly in 3 of the 11 that didn't. It was off by 78 K (16%; +58 K) in 18 lowest reported temperatures of growth, against 47 K for guessing, and by 267 K (50%; +255 K) in 8 of decomposition, or 126 K (24%; +37 K) with graphite, against 86 K. Temperatures outside 50 to 650 °C count as those ends, and without graphite 9 of the 15 precursors didn't decompose below 650 °C. Most of the processes that grew the metal burn the ligands of Ru, Rh or Ir, and none confirms the model's growth from a chloride, or of a silicide or an aluminide.", "Against the tabulated enthalpies of 26 whole reactions of 12 precursors (halides, carbonyls and RuO₄), for each molecule of precursor, the mean absolute error was 1.57 eV (47% of the mean size) in rev-vdW-DF2, 1.59 (47%) in r²SCAN+rVV10, 1.94 (57%) in optB88-vdW and 1.76 (52%) in RPBE. Every one was too far uphill in every method, so the methods' spread doesn't show this error. VASP repeated three of them in all but RPBE, and was a further 0.05 to 0.36 eV uphill (2% to 13% of the error). In rev-vdW-DF2, 93 differences between them of over 0.3 eV (5.1 on average) were 15% off, and 95% had the right sign. So rev-vdW-DF2 missed our pass mark (0.5 eV and 15%). For 3 that burn two precursors' ligands, the mean absolute error was 5.53 eV (8.9% of the mean size) in rev-vdW-DF2, 4.46 (7.1%) in r²SCAN+rVV10, 5.67 (9.1%) in optB88-vdW and 4.88 (7.8%) in RPBE. So rev-vdW-DF2 missed our pass mark (the same).", "Against 15 barriers of small molecules on Ru, Rh, Ir and NiAl, derived from measurements (three are those of functionals that match molecular beams, one of them RPBE), the mean absolute error was 0.41 eV (46% of the mean size) in rev-vdW-DF2, 0.50 (55%) in r²SCAN+rVV10, 0.35 (39%) in optB88-vdW and 0.16 (18%) in RPBE. On average rev-vdW-DF2 put the 7 from the gas 0.56 eV (77%) too low, the 5 splittings on the surface 0.29 eV (31%) too low and the 3 recombinations 0.28 eV (22%) too high. In rev-vdW-DF2, 29 differences between them of over 0.2 eV (0.87 on average) were 58% off, and 86% had the right sign. So rev-vdW-DF2 missed our pass mark (0.2 eV and 25%, with differences under 50% off and 85% right in sign). RPBE met it. Trends between faces are barely tested. No measured case had a halogen, a precursor or a large ligand, or was on Mo or a silicide.", "Against 9 binding energies of H, O and small molecules on Ru, Rh and Ir, derived from measurements, the mean absolute error was 0.33 eV (29% of the mean size) in rev-vdW-DF2, 0.49 (43%) in r²SCAN+rVV10, 0.33 (29%) in optB88-vdW and 0.29 (25%) in RPBE. In rev-vdW-DF2, all of them were too strong. RPBE's error is mostly that of NH₃ and two alkanes, which it binds too weakly or not at all. In rev-vdW-DF2, 7 differences between them of over 0.2 eV (0.61 on average) were 25% off, and 100% had the right sign. So rev-vdW-DF2 missed our pass mark (0.2 eV and 25%, with differences under 50% off and 85% right in sign). Trends between faces are barely tested. No measured case had a halogen, a precursor or a large ligand, or was on Mo or a compound."], "this_network": {"fragments": 94, "steps": {"with a saddle": 175, "with no saddle on their lowest proposed path": 3, "with an estimated top": 5, "dropped, since a fragment of theirs falls apart by itself": 1}, "layers": 17}, "how_steps_are_given": "Each functional's list is the reaction energy and the barrier (electronic, in eV), and log10 of the rate constant per second at 200, 300 and 400 °C. All are for the bare face, and count from reactants that lie apart, so crowding changes them. A rate is the constant times each reactant's coverage, and a landing's is for one site at its dose's pressure. The bonds and the prefactor are rev-vdW-DF2's, and the prefactor goes with the electronic barrier at 300 °C. The lists of fastest steps rank only scissions, chosen transfers and desorption, and not additions or most other reverse steps, which may be faster.", "cycle": {"simulation": "rev-vdW-DF2's at 400 °C", "outcome": "no growth of Mo, with solid MoO2 favoured", "route": "A closed route for one unit of film, which doesn't run at any useful rate. It's pieced together from the commonest steps in any of that simulation's cycles, with a preference for taking up a co-reactant and for ordinary by-products.", "net": {"reaction": "MoO2F2(g) + (CH3)2NNH2(g) → Mo(s) + 2 HCN(g) + 2 H2O(g) + 2 HF(g)", "electronic energy, and free energy at 200, 300 and 400 °C with each gas at 1 bar, in eV": {"rev-vdW-DF2": [3.46, 0.39, -0.19, -0.77], "r²SCAN+rVV10": [3.65, 0.59, 0.01, -0.57], "optB88-vdW": [3.6, 0.54, -0.05, -0.63], "RPBE": [3.21, 0.15, -0.44, -1.02]}, "agreement": "The functionals disagree on the sign at 300 °C, where they differ by up to 0.45 eV, or 261% of its mean size.", "by_other_methods": {"about": "Enthalpy at 298 K, partly from measurement. The gases and the solid's free atoms are in each method, in Gaussians, with rev-vdW-DF2's vibrations. The atoms condense by their elements' measured enthalpies of sublimation (CRC Handbook, 2000), and a compound forms from its elements in rev-vdW-DF2. It has no spin–orbit coupling, whose lowering of a heavy atom would put deposition further downhill. No rate or simulation uses it. Against the tabulated enthalpies of 12 reductions of gaseous halides and oxides by H₂, the mean absolute error was 0.46 eV (20% of the mean size) in ωB97M-V, 0.55 (23%) in ωB97M(2) and 0.35 (15%) in CCSD(T). So ωB97M-V missed our pass mark (0.5 eV and 15%). On the 26 reactions by which the slabs' methods were checked, the mean absolute error was 0.72 eV (21% of the mean size) in ωB97M-V, 0.85 (25%) in ωB97M(2) and 0.32 (9.4%) in CCSD(T). On the 3 that burn ligands, the mean absolute error was 1.68 eV (2.7% of the mean size) in ωB97M-V, 1.68 (2.7%) in ωB97M(2) and 0.32 (2.1%) in CCSD(T) (on the 1 that gave a value). No scored case had Rh or Ir.", "enthalpy_at_25_°C_eV": {"CCSD(T)": 0.99, "ωB97M-V": 1.03, "ωB97M(2)": 1.7}}}, "doses": [{"dose": "MoO2F2", "sum": "MoO2F2(g) → Mo(s) + 2 F* + 2 O*", "steps": [{"step": "MoO2F2(g) → MoO2F2*", "rev-vdW-DF2": [-4.05, 0.0, 3.8, 3.8, 3.7], "r²SCAN+rVV10": [-4.54, 0.0, 3.8, 3.8, 3.7], "optB88-vdW": [-4.08, 0.0, 3.8, 3.8, 3.7], "RPBE": [-2.51, 0.0, 3.8, 3.8, 3.7]}, {"step": "MoO2F2* → MoO2F* + F*", "rev-vdW-DF2": [-0.27, 0.45, 8.3, 9.2, 9.7], "r²SCAN+rVV10": [-0.36, 0.43, 8.5, 9.3, 9.9], "optB88-vdW": [-0.27, 0.42, 8.7, 9.4, 10.0], "RPBE": [-0.16, 0.48, 8.0, 8.9, 9.5], "bonds_at_the_saddle": "Mo–F 2.96 Å", "log10_prefactor": 13.1}, {"step": "MoO2F* → MoOF* + O*", "rev-vdW-DF2": [-0.43, 0.25, 10.0, 10.4, 10.8], "r²SCAN+rVV10": [-0.43, 0.22, 10.3, 10.7, 11.0], "optB88-vdW": [-0.46, 0.22, 10.3, 10.7, 11.0], "RPBE": [-0.49, 0.2, 10.5, 10.9, 11.1], "bonds_at_the_saddle": "Mo–O 2.97 Å", "log10_prefactor": 12.6}, {"step": "MoOF* → MoF* + O*", "rev-vdW-DF2": [-0.1, 0.67, 5.5, 6.8, 7.6], "r²SCAN+rVV10": [-0.15, 0.67, 5.6, 6.8, 7.7], "optB88-vdW": [-0.11, 0.65, 5.8, 7.0, 7.9], "RPBE": [-0.21, 0.56, 6.7, 7.7, 8.5], "bonds_at_the_saddle": "Mo–O 3.62 Å", "log10_prefactor": 12.7}, {"step": "MoF* → Mo* + F*", "rev-vdW-DF2": [0.16, 0.58, 6.5, 7.6, 8.3], "r²SCAN+rVV10": [0.12, 0.62, 6.1, 7.2, 8.0], "optB88-vdW": [0.13, 0.55, 6.8, 7.8, 8.5], "RPBE": [0.41, 0.72, 5.0, 6.3, 7.3], "bonds_at_the_saddle": "Mo–F 2.80 Å", "log10_prefactor": 12.7}, {"step": "Mo* → Mo(s)", "reaction_energy_eV": {"rev-vdW-DF2": -1.12, "r²SCAN+rVV10": -1.18, "optB88-vdW": -1.03, "RPBE": -0.99}}]}, {"dose": "(CH3)2NNH2", "sum": "(CH3)2NNH2(g) + 2 F* + 2 O* → 2 HCN(g) + 2 H2O(g) + 2 HF(g)", "steps": [{"step": "(CH3)2NNH2(g) → (CH3)2NNH2*", "rev-vdW-DF2": [-1.78, 0.0, 5.0, 5.0, 4.9], "r²SCAN+rVV10": [-1.97, 0.0, 5.0, 5.0, 4.9], "optB88-vdW": [-1.8, 0.0, 5.0, 5.0, 4.9], "RPBE": [-0.61, 0.0, 5.0, 4.8, 4.2]}, {"step": "(CH3)2NNH2* → N(CH3)2* + NH2*", "rev-vdW-DF2": [-2.32, 0.34, 10.8, 11.3, 11.7], "r²SCAN+rVV10": [-2.42, 0.45, 9.6, 10.3, 10.8], "optB88-vdW": [-2.35, 0.29, 11.3, 11.7, 12.0], "RPBE": [-2.22, 0.32, 10.9, 11.4, 11.8], "bonds_at_the_saddle": "N–N 1.84 Å", "log10_prefactor": 14.3}, {"step": "N(CH3)2* → CH3NCH2* + H*", "rev-vdW-DF2": [-0.8, 0.67, 7.1, 8.1, 8.8], "r²SCAN+rVV10": [-0.91, 0.65, 7.3, 8.3, 8.9], "optB88-vdW": [-0.7, 0.78, 5.9, 7.1, 8.0], "RPBE": [-0.68, 0.76, 6.1, 7.3, 8.1], "bonds_at_the_saddle": "C–H 1.40 Å", "log10_prefactor": 14.0}, {"step": "CH3NCH2* → CH3NCH* + H*", "rev-vdW-DF2": [-0.65, 0.35, 10.7, 11.2, 11.5], "r²SCAN+rVV10": [-0.75, 0.35, 10.7, 11.2, 11.5], "optB88-vdW": [-0.62, 0.38, 10.4, 10.9, 11.3], "RPBE": [-0.59, 0.38, 10.4, 10.9, 11.3], "bonds_at_the_saddle": "C–H 1.55 Å", "log10_prefactor": 14.3}, {"step": "CH3NCH* → CH3N* + CH*", "rev-vdW-DF2": [-1.0, 0.79, 5.2, 6.6, 7.6], "r²SCAN+rVV10": [-1.09, 0.85, 4.6, 6.1, 7.2], "optB88-vdW": [-1.04, 0.75, 5.6, 7.0, 7.9], "RPBE": [-1.05, 0.79, 5.2, 6.6, 7.6], "bonds_at_the_saddle": "C–N 1.96 Å", "log10_prefactor": 13.5}, {"step": "CH3N* → CH2N* + H*", "rev-vdW-DF2": [-0.17, 0.48, 8.4, 9.0, 9.5], "r²SCAN+rVV10": [-0.22, 0.47, 8.4, 9.0, 9.5], "optB88-vdW": [-0.12, 0.54, 7.6, 8.4, 9.0], "RPBE": [-0.05, 0.58, 7.2, 8.1, 8.7], "bonds_at_the_saddle": "C–H 1.56 Å", "log10_prefactor": 13.2}, {"step": "CH2N* → HCN* + H*", "rev-vdW-DF2": [-0.71, 0.38, 10.4, 10.9, 11.2], "r²SCAN+rVV10": [-0.86, 0.31, 11.2, 11.5, 11.8], "optB88-vdW": [-0.62, 0.48, 9.3, 10.0, 10.5], "RPBE": [-0.59, 0.49, 9.3, 9.9, 10.4], "bonds_at_the_saddle": "C–H 1.35 Å", "log10_prefactor": 14.2}, {"step": "NH2* → NH* + H*", "rev-vdW-DF2": [-0.92, 0.52, 9.3, 10.0, 10.5], "r²SCAN+rVV10": [-1.03, 0.5, 9.5, 10.1, 10.6], "optB88-vdW": [-0.89, 0.59, 8.5, 9.3, 9.9], "RPBE": [-0.81, 0.62, 8.2, 9.1, 9.7], "bonds_at_the_saddle": "N–H 1.27 Å", "log10_prefactor": 14.5}, {"step": "CH* → C* + H*", "rev-vdW-DF2": [-0.01, 1.11, 2.3, 4.2, 5.5], "r²SCAN+rVV10": [-0.03, 1.18, 1.5, 3.5, 4.9], "optB88-vdW": [0.04, 1.17, 1.6, 3.6, 5.0], "RPBE": [0.16, 1.24, 0.9, 3.0, 4.5], "bonds_at_the_saddle": "C–H 1.53 Å", "log10_prefactor": 13.9}, {"step": "NH* → H* + N*", "rev-vdW-DF2": [-0.2, 1.16, 2.6, 4.5, 5.9], "r²SCAN+rVV10": [-0.25, 1.21, 2.1, 4.1, 5.5], "optB88-vdW": [-0.2, 1.22, 2.0, 4.0, 5.4], "RPBE": [-0.2, 1.19, 2.4, 4.3, 5.7], "bonds_at_the_saddle": "N–H 1.30 Å", "log10_prefactor": 14.8}, {"step": "C* + N* → CN*", "rev-vdW-DF2": [0.51, 1.96, -7.7, -4.1, -1.5], "r²SCAN+rVV10": [0.58, 2.09, -9.1, -5.2, -2.5], "optB88-vdW": [0.52, 1.95, -7.5, -4.0, -1.4], "RPBE": [0.43, 1.84, -6.4, -3.0, -0.6], "bonds_at_the_saddle": "C–N 1.88 Å", "log10_prefactor": 13.2}, {"step": "CN* + H* → HCN*", "rev-vdW-DF2": [0.12, 1.24, 0.5, 2.8, 4.4], "r²SCAN+rVV10": [0.18, 1.32, -0.4, 2.1, 3.8], "optB88-vdW": [0.11, 1.25, 0.4, 2.7, 4.3], "RPBE": [0.08, 1.24, 0.5, 2.8, 4.4], "bonds_at_the_saddle": "C–H 1.65 Å", "log10_prefactor": 13.7}, {"step": "HCN* → HCN(g)", "times": "2", "rev-vdW-DF2": [3.36, 3.36, -18.3, -12.1, -7.8], "r²SCAN+rVV10": [3.65, 3.65, -21.4, -14.7, -10.0], "optB88-vdW": [3.23, 3.23, -16.9, -11.0, -6.8], "RPBE": [2.58, 2.58, -9.9, -5.2, -1.9], "log10_prefactor": 17.4}, {"step": "F* + H* → HF*", "times": "2", "rev-vdW-DF2": [1.68, 1.78, -4.8, -1.6, 0.7], "r²SCAN+rVV10": [1.88, 1.99, -7.1, -3.4, -0.9], "optB88-vdW": [1.73, 1.84, -5.5, -2.2, 0.2], "RPBE": [1.46, 1.62, -3.2, -0.2, 1.9], "bonds_at_the_saddle": "F–H 1.16 Å", "log10_prefactor": 14.1}, {"step": "HF* → HF(g)", "times": "2", "rev-vdW-DF2": [0.32, 0.32, 10.9, 11.4, 11.7], "r²SCAN+rVV10": [0.41, 0.41, 9.9, 10.6, 11.0], "optB88-vdW": [0.32, 0.32, 10.8, 11.3, 11.6], "RPBE": [0.05, 0.05, 13.0, 13.1, 13.1], "log10_prefactor": 14.2}, {"step": "H* + O* → OH*", "times": "2", "rev-vdW-DF2": [1.12, 1.76, -4.9, -1.6, 0.7], "r²SCAN+rVV10": [1.17, 1.86, -5.9, -2.5, 0.0], "optB88-vdW": [1.12, 1.82, -5.4, -2.1, 0.3], "RPBE": [1.11, 1.74, -4.6, -1.4, 0.8], "bonds_at_the_saddle": "O–H 1.16 Å", "log10_prefactor": 13.9}, {"step": "OH* + H* → H2O*", "times": "2", "rev-vdW-DF2": [1.43, 1.81, -5.2, -1.9, 0.5], "r²SCAN+rVV10": [1.58, 1.95, -6.7, -3.1, -0.6], "optB88-vdW": [1.45, 1.86, -5.7, -2.3, 0.1], "RPBE": [1.17, 1.71, -4.2, -1.0, 1.2], "bonds_at_the_saddle": "O–H 1.19 Å", "log10_prefactor": 14.0}, {"step": "H2O* → H2O(g)", "times": "2", "rev-vdW-DF2": [0.68, 0.68, 8.4, 9.4, 10.2], "r²SCAN+rVV10": [0.79, 0.79, 7.2, 8.5, 9.3], "optB88-vdW": [0.69, 0.69, 8.3, 9.4, 10.1], "RPBE": [0.29, 0.29, 12.5, 12.9, 13.1], "log10_prefactor": 15.4}]}]}, "competing_reactions": {"fastest_steps_of_each_reactant_and_ligand": {"MoO2F2*": [{"step": "MoO2F2* → MoOF2* + O*, with no saddle by assumption", "note": "Many starts of MoO2F2* fell apart as they relaxed on the learned potential PET-MAD, so the simulation lets it split and rejoin with no saddle, beside any path that has one. DFT didn't test that.", "reaction_energy_eV": {"rev-vdW-DF2": -0.38, "r²SCAN+rVV10": -0.44, "optB88-vdW": -0.4, "RPBE": -0.38}}, {"step": "MoO2F2* → MoOF2* + O*", "rev-vdW-DF2": [-0.38, 0.22, 10.5, 10.9, 11.2], "r²SCAN+rVV10": [-0.44, 0.19, 10.8, 11.2, 11.4], "optB88-vdW": [-0.4, 0.18, 10.9, 11.2, 11.4], "RPBE": [-0.38, 0.19, 10.8, 11.2, 11.4], "bonds_at_the_saddle": "Mo–O 2.65 Å", "log10_prefactor": 12.8}, {"step": "MoO2F2* → MoO2F* + F*", "values": "as above"}, {"step": "MoO2F2* → MoO2F2(g)", "rev-vdW-DF2": [4.05, 4.05, -24.8, -17.4, -12.2], "r²SCAN+rVV10": [4.54, 4.54, -30.0, -21.7, -15.9], "optB88-vdW": [4.08, 4.08, -25.1, -17.6, -12.4], "RPBE": [2.51, 2.51, -8.3, -3.8, -0.7], "log10_prefactor": 18.3}], "(CH3)2NNH2*": [{"step": "(CH3)2NNH2* → N(CH3)2* + NH2*", "values": "as above"}, {"step": "(CH3)2NNH2* → CH3N(CH2)NH2* + H*", "rev-vdW-DF2": [-0.79, 0.5, 8.8, 9.4, 9.9], "r²SCAN+rVV10": [-0.89, 0.52, 8.5, 9.3, 9.8], "optB88-vdW": [-0.68, 0.58, 7.9, 8.7, 9.3], "RPBE": [-0.56, 0.63, 7.3, 8.2, 8.9], "bonds_at_the_saddle": "C–H 1.43 Å", "log10_prefactor": 13.8}, {"step": "(CH3)2NNH2* → (CH3)2NNH2(g)", "rev-vdW-DF2": [1.78, 1.78, -0.2, 3.0, 5.1], "r²SCAN+rVV10": [1.97, 1.97, -2.2, 1.3, 3.7], "optB88-vdW": [1.8, 1.8, -0.4, 2.7, 4.9], "RPBE": [0.61, 0.61, 12.3, 13.1, 13.1], "log10_prefactor": 18.6}]}, "the_precursor_alone": {"about": "One dose and purge of the precursor on the clean face at 400 °C, in rev-vdW-DF2's simulation.", "gases_given_off_less_taken_up_per_nm2": {"MoO2F2(g)": -9.6, "MoOF4(g)": 4.5, "MoOF3(g)": 0.37, "MoF5(g)": 0.014}, "left_on_each_nm2": {"O*": 14}, "doubt": "For its gases to leave at 400 °C, the model's crowding has to weaken their binding: MoOF4's by at least 1.1 eV and MoOF3's by at least 1.5 eV. On a real face they may stay, or react in another way.", "one_of_its_routes": "MoO2F2(g) → 1/2 Mo(s) + 1/2 MoOF4(g) + 3/2 O*", "steps": [{"step": "MoO2F2(g) → MoO2F2*", "values": "as above"}, {"step": "MoO2F2* → MoOF2* + O*, with no saddle by assumption", "values": "as above"}, {"step": "MoOF2* → MoF2* + O*", "times": "1/2", "rev-vdW-DF2": [-0.71, 0.24, 9.9, 10.3, 10.6], "r²SCAN+rVV10": [-0.76, 0.24, 9.9, 10.4, 10.7], "optB88-vdW": [-0.73, 0.22, 10.1, 10.5, 10.8], "RPBE": [-0.63, 0.23, 10.0, 10.4, 10.7], "bonds_at_the_saddle": "Mo–O 2.72 Å", "log10_prefactor": 12.4}, {"step": "MoF2* → MoF* + F*", "times": "1/2", "rev-vdW-DF2": [0.3, 0.93, 4.0, 5.7, 6.9], "r²SCAN+rVV10": [0.25, 0.94, 3.9, 5.6, 6.8], "optB88-vdW": [0.3, 0.93, 4.0, 5.7, 7.0], "RPBE": [0.15, 0.79, 5.5, 6.9, 8.0], "bonds_at_the_saddle": "Mo–F 2.29 Å", "log10_prefactor": 13.9}, {"step": "MoF* → Mo* + F*", "times": "1/2", "values": "as above"}, {"step": "MoOF2* + F* → MoOF3*", "times": "1/2", "rev-vdW-DF2": [0.16, 0.6, 5.6, 6.7, 7.5], "r²SCAN+rVV10": [0.23, 0.61, 5.5, 6.6, 7.5], "optB88-vdW": [0.16, 0.58, 5.9, 6.9, 7.7], "RPBE": [0.0, 0.64, 5.2, 6.4, 7.2], "bonds_at_the_saddle": "Mo–F 2.38 Å", "log10_prefactor": 12.0}, {"step": "MoOF3* + F* → MoOF4*, with no saddle by assumption", "times": "1/2", "note": "Many starts of MoOF4* fell apart as they relaxed on the learned potential PET-MAD, so the simulation lets it split and rejoin with no saddle, beside any path that has one. DFT didn't test that.", "reaction_energy_eV": {"rev-vdW-DF2": 0.59, "r²SCAN+rVV10": 0.57, "optB88-vdW": 0.61, "RPBE": 0.79}}, {"step": "MoOF4* → MoOF4(g)", "times": "1/2", "rev-vdW-DF2": [3.61, 3.61, -20.1, -13.5, -8.9], "r²SCAN+rVV10": [4.19, 4.19, -26.3, -18.6, -13.3], "optB88-vdW": [3.7, 3.7, -21.1, -14.4, -9.7], "RPBE": [2.01, 2.01, -3.1, 0.5, 3.0], "log10_prefactor": 18.2}, {"step": "Mo* → Mo(s)", "times": "1/2", "values": "as above"}]}, "by_thermodynamics": {"about": "Each reactant's most favourable overall reaction by itself or with the film, whatever its rate, among the calculated solids and this network's gases, by rev-vdW-DF2's free energy at 300 °C.", "MoO2F2": {"reaction": "1/4 Mo(s) + MoO2F2(g) → 3/4 MoO2(s) + 1/2 MoOF4(g)", "electronic energy, and free energy at 200, 300 and 400 °C with each gas at 1 bar, in eV": {"rev-vdW-DF2": [-1.27, -0.66, -0.54, -0.43], "r²SCAN+rVV10": [-1.52, -0.92, -0.8, -0.68], "optB88-vdW": [-1.39, -0.78, -0.66, -0.55], "RPBE": [-0.26, 0.34, 0.46, 0.58]}, "agreement": "The functionals disagree on the sign at 300 °C, where they differ by up to 1.26 eV, or 205% of its mean size."}, "(CH3)2NNH2": {"reaction": "8 Mo(s) + (CH3)2NNH2(g) → 2 Mo2C(s) + 2 Mo2N(s) + 4 H2(g)", "electronic energy, and free energy at 200, 300 and 400 °C with each gas at 1 bar, in eV": {"rev-vdW-DF2": [-3.04, -5.58, -5.91, -6.26], "r²SCAN+rVV10": [-2.55, -5.09, -5.43, -5.77], "optB88-vdW": [-3.06, -5.6, -5.93, -6.28], "RPBE": [-1.41, -3.95, -4.28, -4.63]}, "agreement": "The functionals agree on the sign at 300 °C, where they differ by up to 1.65 eV, or 31% of its mean size."}}, "decomposition_in_the_gas": {"method": "Single points in Gaussian bases in our DFT code, on PBE0-D3(BJ) structures, for the single steps that a search with the learned potential OrbMol-v2 found likeliest. Saddles have transition-state theory's rates, and bonds that break without one a ceiling, from rejoining at every collision. The rates are for 10 Pa of the vapour in 100 Pa of N2, and are forward ones alone, so less is lost where the products rejoin. Surfaces, chains and routes of several steps aren't counted, and can be far faster. Against 5 measured rates of silanes' and aluminium alkyls' eliminations at high pressure, the rates were off by a mean factor of 18.1 in ωB97M-V, 19.8 in PBE0-D3(BJ) and 86.0 in r²SCAN-D4. As free-energy barriers, in ωB97M-V, 8 differences between them of over 0.2 eV (0.68 on average) were 29% off, and 100% had the right sign. So ωB97M-V missed our pass mark (tenfold, with differences under 50% off and 85% right in sign). No transition metal's rate was checked, nor the slowing at low pressure. These rates aren't in the simulation.", "MoO2F2": {"fastest_at_400_°C": "MoO2F2 → MoO2F + F", "log10 of a ceiling on the calculated channels' forward rate per second at 200, 300 and 400 °C": {"ωB97M-V": [-42.4, -32.4, -25.4], "PBE0-D3(BJ)": [-42.2, -32.2, -25.2], "r²SCAN-D4": [-44.9, -34.4, -27.0], "ωB97M(2)": [-42.9, -32.7, -25.7], "CCSD(T)": [-42.1, -32.1, -25.1]}}, "(CH3)2NNH2": {"fastest_at_400_°C": "(CH3)2NNH2 → N(CH3)2 + NH2", "log10 of a ceiling on the calculated channels' forward rate per second at 200, 300 and 400 °C": {"ωB97M-V": [-9.6, -4.9, -1.7], "PBE0-D3(BJ)": [-8.5, -4.0, -1.1], "r²SCAN-D4": [-6.3, -2.5, 0.1], "ωB97M(2)": [-10.2, -5.3, -2.0], "CCSD(T)": [-9.4, -4.7, -1.6]}}}}, "simulated_growth": {"about": "Simulated every 25 °C. Growth is the metal's atoms a nm² in the last cycle, and counts from 0.15. It's unlimited, as in chemical vapour deposition, if it's over 30 or if a dose of the precursor by itself still deposits over a quarter as much after 200 to 1,900 s of it, on the shared steps, which lack any traps or routes that this cycle's add. That deposit may then still be changing, by tenfold or more. What one reactant deposits otherwise is named at about that share, and etching is a net loss of the metal. Such rates assume an endless supply of gas. Self-limited growth needn't be saturated, since the cycle may clear the residues that stop a reactant by itself. A window is where growth is self-limited, the metal's share of the deposit is within 9 at.% of the film's, the precursor doesn't go on depositing with its residues, and no foreign solid is named. One is named only if it's favoured at the end of every dose (in unlimited growth, of the precursor's), among the elements and the incomplete set of compounds, nearly all binary, that were calculated. The face also has to hold over one atom a nm² of each of its foreign elements, even if only in whole ligands, so a solid may be favoured within a window too. Of several, the one that gains most for each of its atoms is named, though another may be more stable. All four functionals put every checked deposition from a halide, a carbonyl or RuO4 too far uphill, by about half of its enthalpy's mean size, so a lack of growth, or etching, may be false even where they agree.", "doubt": "Near or below the simulated amounts of O*, DFT's layers rebuild the face or react, so their saturation is unsure, and a real face may go on reacting.", "rev-vdW-DF2": {"outcomes": {"50 to 200 °C": "no growth of Mo", "225 to 650 °C": "no growth of Mo, with solid MoO2 favoured"}, "°C": [100, 150, 200, 250, 300, 350, 400], "Mo in a cycle": [0, 0.009, 0, 0, 0, 0, 0], "Mo from the precursor alone": [0, 0.013, 0, 0, 0, 0, 0], "at_400_°C_where_the_cycles_give_no_growth": {"left_on_each_nm2": {"O*": 14}}}, "r²SCAN+rVV10": {"outcomes": {"50 to 225 °C": "no growth of Mo", "250 to 650 °C": "no growth of Mo, with solid MoO2 favoured"}, "°C": [100, 150, 200, 250, 300, 350, 400], "Mo in a cycle": [0, 0, 0, 0, 0, 0, 0], "Mo from the precursor alone": [0, 0, 0.015, 0, 0, 0, 0], "at_400_°C_where_the_cycles_give_no_growth": {"left_on_each_nm2": {"O*": 14}}}, "optB88-vdW": {"outcomes": {"50 to 150 °C": "no growth of Mo", "175 to 200 °C": "no growth of Mo, with solid C favoured", "225 to 650 °C": "no growth of Mo, with solid MoO2 favoured"}, "°C": [100, 150, 200, 250, 300, 350, 400], "Mo in a cycle": [0, 0.0057, 0, 0, 0, 0, 0], "Mo from the precursor alone": [0, 0.007, 0.0098, 0, 0, 0, 0], "at_400_°C_where_the_cycles_give_no_growth": {"left_on_each_nm2": {"O*": 14}}}, "RPBE": {"outcomes": {"50 to 525 °C": "no growth of Mo", "550 to 650 °C": "etching"}, "°C": [100, 150, 200, 250, 300, 350, 400], "Mo in a cycle": [0, 0, 0, 0, 0, 0, 0], "Mo from the precursor alone": [0.0082, 0, 0, 0, 0, 0, 0], "still_changing_in_the_last_cycle": "50 °C", "at_400_°C_where_the_cycles_give_no_growth": {"left_on_each_nm2": {"O*": 14, "N*": 0.087}}}, "rev-vdW-DF2, if every adsorbate crowds every other": {"50 to 200 °C": "no growth of Mo", "225 to 650 °C": "no growth of Mo, with solid MoO2 favoured"}, "rev-vdW-DF2, if a metal atom can join or leave the film with one halogen, as at a kink": {"50 to 200 °C": "no growth of Mo", "225 to 575 °C": "no growth of Mo, with solid MoO2 favoured", "600 to 650 °C": "self-limited growth"}}, "one_simulated_cycle": {"about": "Cycle 100 of rev-vdW-DF2's simulation at 400 °C, on each nm². Only the largest amounts are given.", "doses": [{"dose": "MoO2F2", "gases_given_off_less_taken_up": {}, "left_after_its_purge": {"O*": 14}}, {"dose": "(CH3)2NNH2", "gases_given_off_less_taken_up": {}, "left_after_its_purge": {"O*": 14}}]}, "simulated_window_up_to_400_°C": {"rev-vdW-DF2": "none", "r²SCAN+rVV10": "none", "optB88-vdW": "none", "RPBE": "none", "agreement": "No functional has one.", "rev-vdW-DF2, if every adsorbate crowds every other": "none", "rev-vdW-DF2, if a metal atom can join or leave the film with one halogen, as at a kink": "none"}}